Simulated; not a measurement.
{"formula": "K3DySi2O7", "space_group": "P6_3/mcm", "property": "effective masses", "method": {"name": "r²SCAN without spin–orbit coupling or phonons, as the bare bands' conductivity masses, averaged over each edge's carriers at 300 K", "program": "Our DFT code and BoltzTraP2 26.3.1", "known_error": "We have no test with 4f electrons in the core, and in our tests against HSE06 with spin–orbit coupling, r²SCAN's mean masses were 8% off for the electrons of 12 semiconductors and 13% off for the holes of nine, which were mostly too light."}, "notes": ["A carrier's mass is the harmonic mean over directions.", "The distance to the next band is the least at one k-point, among the states within 0.1 eV of the edge.", "Real 4f levels, which are left out, can lie within the gap, and then take the place of a band edge.", "The remaining notes are on the crystal's structure and ground state.", "Dy is calculated as trivalent, with its 4f electrons held in the core, so their moment and levels are left out. Its PAW file is pslibrary's, regenerated with an added f projector that was set by agreement with VASP.", "The gap in r²SCAN is usually too narrow, but the 4f levels that are left out, above all Pr's and Tb's, can really lie inside a wide gap, and make the real one narrower still."], "caution": "The crystal's structure or ground state is in some doubt; see the notes after the results.", "values": {"electron_mass_mₑ": 0.58, "electron_masses_by_direction_mₑ": {"in the ab plane": 0.62, "along c": 0.52}, "electron_density_of_states_mass_mₑ": 0.57, "effective_density_of_conduction_states_at_300_K_per_cm3": 1.1e+19, "conduction_bottom_at": "Γ", "distance_to_the_next_conduction_band_eV": 0.53, "hole_mass_mₑ": 2.2, "hole_masses_by_direction_mₑ": {"in the ab plane": 1.6, "along c": 10}, "hole_density_of_states_mass_mₑ": 2.5, "effective_density_of_valence_states_at_300_K_per_cm3": 1e+20, "valence_top_at": "Γ", "distance_to_the_next_valence_band_eV": 0.0}, "structure": {"cell": {"a": 9.857, "c": 14.352}, "sites": [["K", "2b", 0, 0, 0], ["K", "4c", "1/3", "2/3", 0.25], ["K", "12k", 0.3319, 0, 0.0904], ["Dy", "2a", 0, 0, 0.25], ["Dy", "4d", "1/3", "2/3", 0], ["Si", "12k", 0.3416, 0, 0.6429], ["O", "6g", 0.5923, 0, 0.25], ["O", "12k", 0.1773, 0, 0.6476], ["O", "24l", 0.1554, 0.4773, 0.5918]], "relaxed_in": "r²SCAN", "starting_structure": "a measured one from the Crystallography Open Database"}, "ground_state": {"method": "r²SCAN", "program": "our DFT code", "energy_above_hull_meV_per_atom": 0, "magnetic_order_without_4f_moments": "none"}, "notes_on_the_results": {"notes": ["The remaining notes are on the crystal's structure and ground state.", "Learned potentials relaxed some other structures of this formula and put them higher, and DFT didn't calculate them, so one may still be lower."]}, "run_times": {"this_property": ["Our DFT code, r²SCAN single point with band energies, 6 runs (78 atoms, 18 k-points): from 20 s (bands at 10 k-points) to 4.5 min (bands at 320 k-points) on 16 vCPUs, summing to 11 min.", "BoltzTraP2, band interpolation and Boltzmann transport (78 atoms, 14 bands, 166 irreducible k-points): 7 s on 4 vCPUs (AMD EPYC).", "Together these used 3.0 vCPU-hours."]}}